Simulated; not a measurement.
{"formula": "LuMo6Se8", "space_group": "R-3", "property": "plasma frequency and Fermi velocity", "method": {"name": "r²SCAN", "program": "The DFT code and BoltzTraP2 26.3.1", "known_error": "In our tests on 28 metals, its plasma frequencies missed the measured ones by 13% in the median and were mostly too high, most of all in the magnets Fe and FeSn, at 1.7 and 2.6 times the measured."}, "notes": ["BoltzTraP2 interpolated the bands from 342 irreducible k-points. The sums over the Fermi surface are at 300 K, without spin–orbit coupling. The plasma frequency is Drude's, unscreened. All electrons are taken to have one mean free path λ, which isn't calculated. Correlations that make electrons heavier are left out."], "values": {"plasma_frequency_eV": 1.27, "rms_fermi_velocity_1e5_m_per_s": 1.58, "resistivity_times_mean_free_path_1e-16_ohm_m2": 51.3, "lowest_plasma_frequency_eV": 0.87, "highest_plasma_frequency_eV": 1.82, "resistivity_times_mean_free_path_along_best_axis_1e-16_ohm_m2": 25.2, "resistivity_times_mean_free_path_along_worst_axis_1e-16_ohm_m2": 106}, "structure": {"cell": {"a": 9.5, "c": 11.722}, "sites": [["Lu", "3a", 0, 0, 0], ["Mo", "18f", 0.0182, 0.1699, 0.4055], ["Se", "6c", 0, 0, 0.2345], ["Se", "18f", 0.0066, 0.6256, 0.7481]], "relaxed_in": "r²SCAN", "starting_structure": "a calculated one from the Materials Project"}, "ground_state": {"method": "r²SCAN", "program": "dft", "energy_above_hull_meV_per_atom": 33, "magnetic_order": "none"}, "notes_on_the_results": {"notes": ["The plasma frequency is 0.87 eV in the ab plane and 1.82 along c, with a root mean square of 1.27. On their own k-mesh, these sums have 0.50 states per eV and atom at the Fermi level.", "The resistivity times λ is 106 × 10⁻¹⁶ Ω m² in the ab plane and 25.2 along c, with a harmonic mean of 51.3.", "The remaining notes are on the crystal's structure and ground state.", "The ground state's Fermi level lies about 0.2 eV below a gap of about 1.0 eV, with 1 hole between them for every 15 atoms."]}, "run_times": {"this_property": ["r²SCAN single point with band energies, 5 runs (15 atoms, 128 k-points): from 15 s (bands at 46 k-points) to 43 s (bands at 320 k-points) on 16 vCPUs (AMD EPYC), summing to 2.4 min.", "BoltzTraP2, band interpolation and Boltzmann transport, 3 runs (15 atoms, 2 bands): from 2 s (46 irreducible k-points) to 4 s (342 irreducible k-points) on 4 vCPUs (AMD EPYC), summing to 9 s.", "Together these used 38 vCPU-minutes."]}}